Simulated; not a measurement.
{"formula": "BaGaF5", "space_group": "P2_12_12_1", "property": "point defect", "of": {"defect": "Mg on Ga's site"}, "method": {"name": "DD-RSH-CAM supercell at one k-point, with the atoms held where r²SCAN left them after a search in PBEsol, and corrected for its size", "program": "VASP 6.6.1, with our DFT code for the band gap and the permittivities, and pydefect 0.10.1 for the correction", "known_error": "Four deep acceptors' levels were 0.4 to 1.2 eV deeper than measured."}, "notes": ["Charges from +1 to −1 were calculated, in a supercell of 112 atoms whose images lie 11.4 Å apart. There, at one mean-value k-point, away from Γ, VASP relaxed eleven defect structures with PBEsol, and then, with r²SCAN, the best at each charge that the defect held. A relaxation stops, often at its first step in the second functional, once it is predicted to gain under 4 meV more in the first or 8 meV in the second, and that gain is counted. One that runs out of steps may have up to 50 meV left. The size correction (after Kumagai and Oba) uses a static permittivity of 8.8 to 9.1 by axis.", "VASP then ran DD-RSH-CAM on four of the defect's structures and on the perfect cell, with the atoms held. Those are the states that were stable in r²SCAN or might become so, and the hybrid hasn't tested any other charge. The valence-band top is the perfect cell's highest level, moved by r²SCAN's step from its k-point to the true top, and the gap of 12.5 eV is DD-RSH-CAM's by our DFT code. DD-RSH-CAM's share of exact exchange falls from 100% at short range to 43% at long range, which is the inverse of the crystal's electronic permittivity, and is half way between at 0.3 Å.", "Each charge's spin was chosen at a k-point that splits degenerate levels, and in PBEsol unless another came close there, so a higher one may be the true one. Only the nearest neighbours are listed, so longer bonds may be left out.", "The remaining notes are on the crystal's structure and ground state.", "The gap of a halide in r²SCAN is typically 25 to 35% too narrow, by our tests."], "caution": "Some of these results are doubtful; see the notes after them.", "structure": {"cell": {"a": 4.93, "b": 5.679, "c": 13.933}, "sites": [["Ba", "4a", 0.2243, 0.1561, 0.1586], ["Ga", "4a", 0.1802, 0.1428, 0.4152], ["F", "4a", 0.0158, 0.8619, 0.002], ["F", "4a", 0.0356, 0.8945, 0.4846], ["F", "4a", 0.1189, 0.648, 0.1701], ["F", "4a", 0.1612, 0.0731, 0.8295], ["F", "4a", 0.1905, 0.6018, 0.8447]], "relaxed_in": "r²SCAN", "starting_structure": "a measured one from the Crystallography Open Database"}, "values": {"host_band_gap_eV": 12.45, "stable_charges": [1, 0, -1], "further_charges_may_be_stable": true, "transition_levels": [{"charges": "+1/0", "above_valence_band_eV": 3.7, "below_conduction_band_eV": 8.75}, {"charges": "0/-1", "above_valence_band_eV": 4.27, "below_conduction_band_eV": 8.18}]}, "ground_state": {"method": "r²SCAN", "program": "our DFT code", "energy_above_hull_meV_per_atom": 0, "magnetic_order": "none"}, "notes_on_the_results": {"notes": ["As the Fermi level rises through the gap, the defect's charge goes from +1 to 0, then −1. (+1/0) lies 3.70 eV above the valence-band top and 8.75 eV below the conduction-band bottom. (0/−1) lies 4.27 eV above the valence-band top and 8.18 eV below the conduction-band bottom.", "Counting from the valence-band top, the study from r²SCAN's energies, in HSE06's gap of 8.5 eV, has (0/−1) at 3.10 eV. That puts (0/−1) 5.44 eV below HSE06's conduction-band bottom. That study's energy at a charge of 0 isn't plain r²SCAN's, whose self-interaction tends to spread a carrier. The trapped hole's energy is taken from its orbital, as calculated in the same structure without that carrier.", "At a charge of −1, it has 6 F at 1.93 to 2.01 Å, where Ga had 6 F at 1.85 to 1.95 Å. At a charge of 0, with one unpaired electron and 98% of the atoms' spin on two F, it has 6 F at 1.88 to 2.00 Å, where Ga had 6 F at 1.85 to 1.95 Å. At a charge of +1, with two unpaired electrons and 98% of the atoms' spin on four F, it has 6 F at 1.88 to 2.12 Å, where Ga had 6 F at 1.85 to 1.95 Å, and lies 0.3 Å off the site.", "At a charge of +1, DD-RSH-CAM leaves a force of 0.9 eV/Å, net of any in the perfect cell, on an atom, so that state might gain up to some tenths of an eV by relaxing. With self-interaction taken out, the study in r²SCAN traps a hole 3.10 eV from the valence-band top, at a charge of 0. Methods can differ by half an eV or more on such a carrier, even on one structure.", "No starting structure put a second hole into the first one's distortion, so a state with two may lie lower than any here, which would deepen its level or add one.", "In the study in r²SCAN, the last hole at a charge of +1 is bound hardly more deeply, if at all, than one that traps itself in the perfect crystal, which gains 1.90 eV with its self-interaction avoided. So it may belong or pass to the host, and that charge may not be stable. In our tests on seven alkali halides, DD-RSH-CAM's gap was within 0.45 eV of the measured one in five, and 0.8 and 1.3 eV too wide in the two fluorides. So this gap may be too wide, and levels may lie nearer one edge or both than is given.", "The remaining notes are on the crystal's structure and ground state.", "Learned potentials relaxed some other structures of this formula and put them higher, and DFT didn't calculate them, so one may still be lower."]}, "run_times": {"this_property": ["Our DFT code, r²SCAN DFPT permittivity and Born charges with their ground state (28 atoms, 24 k-points, further k-points of its own for the field's response): 21 s on 16 vCPUs (AMD EPYC).", "Our DFT code, RPA@r²SCAN dielectric matrix at one q-point with its ground state (28 atoms, 2 k-points, 1,627 empty bands, 150 eV screening cutoff): 2.4 min on 16 vCPUs (Intel Xeon).", "Our DFT code, DD-RSH-CAM single point (28 atoms, 18 k-points): 2.2 min on 16 vCPUs (AMD EPYC).", "Our DFT code, DD-RSH-CAM's screened stand-in single point with band energies (28 atoms, 18 k-points, bands at 1 k-point): 2.1 min on 16 vCPUs (AMD EPYC).", "Our DFT code, r²SCAN single point (28 atoms, 24 k-points): 24 s on 4 vCPUs (AMD EPYC).", "Our DFT code, HSE06 single point with band energies (28 atoms, 18 k-points, bands at 1 k-point): 2.1 min on 16 vCPUs (AMD EPYC).", "Our DFT code, r²SCAN single point with band energies (28 atoms, 64 k-points, bands at 4 k-points): 36 s on 4 vCPUs (AMD EPYC).", "Our DFT code, r²SCAN DFPT Γ-point phonons, permittivity and Born charges with their ground state (28 atoms, 24 k-points, further k-points of its own for the field's response): 1.9 min on 16 vCPUs (AMD EPYC).", "pydefect, finite-size charge corrections, 19 runs: 2 to 3 s each on 4 vCPUs, summing to 47 s.", "Its runs, timed or not, include those on the perfect crystal, and the semilocal search for the defect's structures."]}}